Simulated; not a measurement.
{"formula": "Hf4RuCu", "space_group": "P4/mmm", "property": "Mössbauer parameters", "of": {"nucleus": "99Ru"}, "method": {"name": "r²SCAN", "program": "dft", "known_error": "In our tests its isomer shifts missed 11 measured ones by 0.06 mm/s on average, of a range of 1.9."}, "notes": ["The parameters are for atoms at rest. Velocities are for the γ ray of 89.4 keV. The coupling is eQVzz, for the excited level's tabulated quadrupole moment Q of +231 mb (Stone, IAEA, INDC(NDS)-0833, 2021).", "The isomer shift is against Ru metal, from the density at the nucleus by a straight line that is fitted to the measured shifts of 11 sites. Four of those are complex ions, which we calculated in salts of our own choice. We haven't compared this nucleus's calculated couplings with measured ones.", "Spin–orbit coupling is left out, which can move the gradients at and beside Hf. In our tests it moved some heavy elements' by next to nothing, and Bi's in Bi₂Se₃ by over half."], "caution": "Some of these results are doubtful; see the notes after them.", "structure": {"cell": {"a": 3.206, "c": 10.831}, "sites": [["Hf", "2g", 0, 0, 0.3411], ["Hf", "2h", 0.5, 0.5, 0.1501], ["Ru", "1a", 0, 0, 0], ["Cu", "1d", 0.5, 0.5, 0.5]], "relaxed_in": "r²SCAN", "starting_structure": "a calculated one, made by putting other elements into a structure from the Materials Project or the Crystallography Open Database and relaxing it with the learned potential PET-OMat"}, "values": {"sites": {"Ru": {"isomer_shift_mm_per_s": -0.05, "quadrupole_coupling_mm_per_s": 0.09, "Vzz_1e21_V_per_m2": 1.12, "asymmetry": 0, "Vzz_axis": "along c"}}}, "ground_state": {"method": "r²SCAN", "program": "dft", "energy_above_hull_meV_per_atom": 48, "magnetic_order": "none"}, "notes_on_the_results": {"notes": ["At Ru, a coarser mesh of k-points changes the quadrupole coupling by 0.01 mm/s.", "By Löwdin's projections, Ru's d orbitals hold 7.44 electrons, and dxy + dx²−y² − (dxz + dyz)/2 − dz² is +0.03, with z along the axis of Vzz. These counts move charge from anions to cations, so they compare only between sites with like neighbours, and to about 0.03 electron. A positive imbalance makes Vzz more positive, but uneven p orbitals, which aren't counted, often outweigh it."]}, "run_times": {"this_property": ["r²SCAN single point with electric field gradients (6 atoms, 3,380 k-points): 17 s on 16 vCPUs (AMD EPYC).", "r²SCAN single point with electric field gradients (6 atoms, 1,568 k-points): 33 s on 4 vCPUs (AMD EPYC).", "r²SCAN single point (6 atoms, 768 k-points): 26 s on 4 vCPUs (AMD EPYC).", "Together these used 8.5 vCPU-minutes."]}}